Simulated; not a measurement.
{"conductor": "Mo (bcc)", "grain_boundary": "asymmetric 40.5° boundary (5 -14 3)/(-5 -13 6) (Σ23)", "series": ["Asymmetric high-angle grain boundaries in Mo (bcc)", "The asymmetric 40.5° boundary (5 -14 3)/(-5 -13 6) (Σ23) in cubic conductors"], "method_of_the_energies": "Plane-wave PAW DFT in our DFT code, at 0 K, without vibrations or spin–orbit coupling. The periodic cell has 286 atoms, and two boundaries about 15 Å apart, which an inversion makes alike. r²SCAN relaxed its atoms (to 0.015 eV/Å, on a coarser mesh, and without the program's test for saddles) and its third vector. The energies are single points on a mesh of 14 k-points in the whole zone, in a single layer along the normal, with a Gaussian smearing of 0.15 eV extrapolated to none, and with the search for lower electronic states on. Those in PBEsol and RPBE are on r²SCAN's structures, scaled evenly to each method's own bulk volume. The plane waves fade out smoothly around 450 eV in r²SCAN, 450 eV in PBEsol and 450 eV in RPBE. The boundary's energy is the excess over the perfect crystal, on the same k-points in the plane, so that much of their error cancels.", "method_of_the_resistance": "Landauer transmission at zero bias between two semi-infinite perfect crystals, from plane-wave PAW DFT in our DFT code, in r²SCAN, PBEsol and LAK (the meta-GGA of Lebeda, Aschebrock and Kümmel), all on one structure. The junction's potential comes from a slab of 432 atoms, with about 15 Å or more of each crystal, k-points that span 38 Å or more, a Gaussian smearing of 0.1 eV and no search for lower electronic states. Each crystal's potential comes from a bulk run of its own. The plane waves fade out smoothly around 450 eV in r²SCAN, 300 eV in PBEsol and 570 eV in LAK. The conductance per area, G, is averaged over the electrons' energies at 300 K, with the atoms at rest, and is summed over 42 inequivalent k-points in r²SCAN, on a fixed mesh of 10×8. With G₁ and G₂ the perfect crystals' ballistic conductances, the specific resistance is 1/G − (1/G₁ + 1/G₂)/2, a formula that takes the arriving electrons' directions to be randomised. 1 fΩ m² is 10⁻¹⁵ Ω m². The junction is one boundary of the periodic cell, cut midway to the next on each side, and not relaxed again. The program's second, refined self-consistent run was left out.", "structure_found_by": "Learned potentials only proposed the structures. 2 independent searches, and one more from their best, made 1,650 trials on the learned NEP89 and PET-MAD-XS, many with annealing, that varied the grains' slide and the boundary's number of atoms. The learned PET-MAD ranked the best. r²SCAN relaxed 5 candidates, and this is the lowest that ended soundly, as the relaxation's mesh ranked them. No larger repeat was tried, and the search kept the boundary to a layer about 10 Å thick.", "tests": "These tests began from our usual meshes, which have a single layer of k-points along the normal. We tested one randomly drawn high-angle boundary in each of nine conductors, in r²SCAN. Grains about 1.7 times as thick changed the energy by at most 3%. Outside MoSi2, they changed the resistance by 4% in Cu and by under 2% in the rest. In six, 18 Å of each crystal in place of 11, and a finer sum over k-points, each changed the resistance by under 1%. MoSi2's changed by 7% with a longer slab and by 2% with a finer sum. Searches twice as long, from other seeds, changed the energy by at most 1.9% for eight boundaries in elemental metals and eight in compounds, but two of their resistances by 5 and 9%. For one boundary each in CoAl, RhAl, IrAl, NiSi and NiSi2, 22 Å of each crystal in place of 15 changed the resistance by at most 0.4%, though a crystal's potential had strayed by up to 0.5 eV. On 15 ordered grain boundaries in 11 conductors, 25 Å of each crystal in the slab changed the resistance by at most 0.5%. As a second code, SIESTA with TBtrans repeated 21 of our smaller general boundaries and faults in PBEsol, on the same structures and by the same formula. Of those, 9 had guests, and all were drawn at random. Our DFT code's whole resistance differed from SIESTA's by a median 0.9%, and by at most 19%.", "lab_check": "This method missed its lab check. As a share of what measured polycrystals show for each boundary crossed, which is itself uncertain by up to twofold, the median resistance of three to five clean general boundaries was about 110% in Al, 30% in Cu and 30% in Ni. Against less certain measurements it was about 110% in Ag, 50% in Au and 90% in Mo. In Zn the search gave too few boundaries to compare. Earlier studies by this method missed too, as real boundaries in bulk metals resisted more than the calculated ones. These energies haven't been compared with measurements.", "geometry": {"chosen": "At random, from the boundaries with unlike planes on the two sides that fit a small periodic cell, are turned by over 15° and lie over 10° from a symmetric one, leaving out those near Σ3 to Σ11. It stands for a general boundary, but isn't a draw from a real film's.", "lower grain": {"plane": "(5 -14 3)", "along_x": "[-1 -1 -3]"}, "upper grain": {"plane": "(-5 -13 6)", "along_x": "[-1 -1 -3]"}, "disorientation_deg": 40.5, "that_smallest_equivalent_rotation's_axis_from_the_boundary's_normal_deg": 90, "sigma": 23, "largest_strain_of_either_grain_in_the_plane_percent": 0.0, "r²SCAN_lattice_constants_A": [3.151, 3.151, 3.151]}, "energy_J_m2": {"r²SCAN": 2.13, "PBEsol": 2.05, "RPBE": 1.89}, "resistance": {"r²SCAN": {"specific_resistance_fOhm_m2": 0.926, "conductance_per_fOhm_m2": 0.5724, "perfect_crystal's_ballistic_conductance_per_fOhm_m2": {"lower grain": 1.23, "upper grain": 1.21}, "percent_of_channels_reflected": {"lower grain": 53.4, "upper grain": 52.7}, "percent_that_must_reflect_for_want_of_a_channel_at_the_same_wavevector_of_this_cell": {"lower grain": 4.0, "upper grain": 3.0}, "change_in_the_resistance_on_every_other_k_point_percent": 1.1}, "PBEsol": {"specific_resistance_fOhm_m2": 0.889, "conductance_per_fOhm_m2": 0.5935, "perfect_crystal's_ballistic_conductance_per_fOhm_m2": {"lower grain": 1.26, "upper grain": 1.25}, "percent_of_channels_reflected": {"lower grain": 53.0, "upper grain": 52.5}, "percent_that_must_reflect_for_want_of_a_channel_at_the_same_wavevector_of_this_cell": {"lower grain": 4.0, "upper grain": 3.0}, "change_in_the_resistance_on_every_other_k_point_percent": 0.3}, "LAK": {"specific_resistance_fOhm_m2": 0.974, "conductance_per_fOhm_m2": 0.5474, "perfect_crystal's_ballistic_conductance_per_fOhm_m2": {"lower grain": 1.18, "upper grain": 1.16}, "percent_of_channels_reflected": {"lower grain": 53.7, "upper grain": 52.9}, "percent_that_must_reflect_for_want_of_a_channel_at_the_same_wavevector_of_this_cell": {"lower grain": 4.0, "upper grain": 3.0}, "change_in_the_resistance_on_every_other_k_point_percent": 0.9}}, "its_range_across_methods_as_percent_of_their_mean": 9.1, "resistivity_that_one_such_boundary_across_a_line_every_10_nm_would_add_uOhm_cm": {"r²SCAN": 9.26, "PBEsol": 8.89, "LAK": 9.74}, "resistance_over_that_of_a_wall_that_scatters_every_electron_at_random": {"r²SCAN": 1.1, "PBEsol": 1.1, "LAK": 1.1}, "copper_by_the_same_methods": {"of": "the same boundary", "specific_resistance_fOhm_m2": {"r²SCAN": 0.198, "PBEsol": 0.197, "LAK": 0.201}, "this_one's_over_that": {"r²SCAN": 4.7, "PBEsol": 4.5, "LAK": 4.8}}, "another_form_of_this_boundary": {"about": "In r²SCAN, the next form, as the relaxation's mesh ranked them.", "energy_J_m2": 2.13, "specific_resistance_fOhm_m2": 0.958}, "the_boundary": {"about": "In r²SCAN, against the perfect crystal with as many atoms. An atom is disturbed if its dozen or so nearest neighbours lie, as a root mean square, over 0.27 Å from their places on either side.", "repeat's_area_A2": 150.6, "excess_volume_A3_per_A2": 0.23, "disturbed_atoms_per_nm2": 34.5, "thickness_of_their_layer_A": 5.6, "change_in_pairs_within_3.8_A_per_nm2": {"Mo–Mo": -10.6}, "shortest_distances_A": {"Mo–Mo": {"here": 2.42, "in_the_bulk": 2.73}}, "roomiest_hole's_distance_to_its_atoms_A": {"here": 2.12, "in_the_bulk": 1.76}}, "structure": {"repeat_in_the_plane_A": [[10.4499, 0.0, 0.0], [0.95, 14.4074, 0.0]], "lower_crystal": {"fills_the_heights_below_A": 0.0, "vectors_A": [[-5.225, 0.0, 0.0], [-0.95, -14.4074, 0.0], [0.475, -5.1992, 0.2078]], "atoms_A": [["Mo", 10.687, 9.803, -0.104]]}, "atoms_between_A": [["Mo", 0.706, 4.616, 0.067], ["Mo", 5.931, 4.616, 0.067], ["Mo", 2.142, 13.809, 0.332], ["Mo", 7.367, 13.809, 0.333], ["Mo", 2.612, 8.612, 0.534], ["Mo", 7.837, 8.612, 0.534], ["Mo", 3.087, 3.419, 0.698], ["Mo", 8.312, 3.419, 0.698], ["Mo", 4.511, 12.613, 0.959], ["Mo", 9.736, 12.613, 0.959], ["Mo", 10.214, 7.424, 1.156], ["Mo", 4.989, 7.424, 1.156], ["Mo", 0.236, 2.234, 1.321], ["Mo", 5.461, 2.234, 1.321], ["Mo", 6.886, 11.42, 1.597], ["Mo", 1.661, 11.42, 1.597], ["Mo", 7.361, 6.238, 1.76], ["Mo", 2.136, 6.238, 1.76], ["Mo", 2.618, 1.029, 1.954], ["Mo", 7.843, 1.029, 1.954], ["Mo", 4.031, 10.236, 2.22], ["Mo", 9.256, 10.236, 2.22], ["Mo", 4.513, 5.058, 2.378], ["Mo", 9.738, 5.058, 2.378], ["Mo", 5.936, 14.244, 2.582], ["Mo", 11.161, 14.244, 2.582], ["Mo", 1.19, 9.049, 2.855], ["Mo", 6.415, 9.049, 2.855], ["Mo", 1.657, 3.864, 2.958], ["Mo", 6.882, 3.864, 2.958], ["Mo", 3.098, 13.04, 3.263], ["Mo", 8.322, 13.04, 3.263], ["Mo", 3.55, 7.871, 3.439], ["Mo", 8.775, 7.871, 3.439], ["Mo", 4.049, 2.666, 3.583], ["Mo", 9.274, 2.666, 3.583], ["Mo", 5.436, 11.86, 3.871], ["Mo", 10.661, 11.86, 3.871], ["Mo", 5.95, 6.668, 4.057], ["Mo", 0.725, 6.668, 4.057], ["Mo", 6.43, 1.476, 4.203], ["Mo", 1.205, 1.476, 4.203], ["Mo", 2.61, 10.675, 4.516], ["Mo", 7.835, 10.675, 4.516], ["Mo", 3.067, 5.479, 4.658], ["Mo", 8.292, 5.479, 4.658], ["Mo", 3.597, 0.263, 4.857], ["Mo", 8.822, 0.263, 4.857], ["Mo", 10.2, 9.509, 5.126], ["Mo", 4.975, 9.509, 5.126], ["Mo", 5.468, 4.284, 5.276], ["Mo", 10.693, 4.284, 5.276], ["Mo", 6.889, 13.495, 5.448], ["Mo", 1.664, 13.495, 5.448], ["Mo", 2.62, 3.121, 5.766], ["Mo", 7.845, 3.121, 5.766], ["Mo", 2.118, 8.281, 5.806], ["Mo", 7.343, 8.281, 5.806], ["Mo", 9.758, 7.098, 6.207], ["Mo", 4.534, 7.098, 6.207], ["Mo", 9.194, 12.379, 6.367], ["Mo", 3.969, 12.379, 6.367], ["Mo", 4.969, 1.892, 6.457], ["Mo", 10.195, 1.892, 6.458], ["Mo", 6.269, 11.135, 6.734], ["Mo", 1.044, 11.135, 6.734], ["Mo", 7.461, 0.825, 7.111], ["Mo", 2.236, 0.825, 7.112], ["Mo", 1.591, 5.92, 7.114], ["Mo", 6.816, 5.919, 7.115], ["Mo", 8.801, 9.867, 7.373], ["Mo", 3.576, 9.867, 7.373], ["Mo", 9.123, 4.587, 7.544], ["Mo", 3.898, 4.587, 7.545], ["Mo", 11.234, 13.97, 7.781], ["Mo", 6.009, 13.971, 7.781], ["Mo", 1.429, 3.207, 8.014], ["Mo", 6.654, 3.205, 8.014], ["Mo", 0.782, 9.019, 8.264], ["Mo", 6.007, 9.019, 8.264], ["Mo", 4.219, 6.962, 8.644], ["Mo", 9.443, 6.962, 8.644], ["Mo", 7.494, 11.696, 8.918], ["Mo", 2.269, 11.695, 8.918], ["Mo", 4.035, 1.981, 9.175], ["Mo", 9.26, 1.981, 9.175], ["Mo", 8.792, 13.935, 9.191], ["Mo", 3.567, 13.935, 9.191], ["Mo", 5.416, 4.452, 9.678], ["Mo", 10.64, 4.452, 9.679], ["Mo", 1.61, 6.659, 9.8], ["Mo", 6.835, 6.661, 9.801], ["Mo", 4.64, 11.188, 9.881], ["Mo", 9.865, 11.188, 9.881], ["Mo", 8.329, 8.916, 9.92], ["Mo", 3.103, 8.915, 9.92], ["Mo", 5.992, 13.542, 10.365], ["Mo", 11.217, 13.542, 10.365], ["Mo", 1.19, 1.508, 10.369], ["Mo", 6.415, 1.508, 10.37], ["Mo", 2.628, 3.81, 10.674], ["Mo", 7.852, 3.81, 10.674], ["Mo", 3.999, 6.121, 11.071], ["Mo", 9.224, 6.121, 11.071], ["Mo", 10.688, 8.441, 11.153], ["Mo", 5.463, 8.442, 11.153], ["Mo", 1.709, 10.703, 11.293], ["Mo", 6.934, 10.703, 11.293], ["Mo", 3.134, 13.051, 11.568], ["Mo", 8.359, 13.051, 11.568], ["Mo", 8.809, 1.0, 11.712], ["Mo", 3.583, 1.0, 11.712], ["Mo", 10.221, 3.28, 12.006], ["Mo", 4.996, 3.28, 12.006], ["Mo", 1.196, 5.625, 12.264], ["Mo", 6.421, 5.625, 12.264], ["Mo", 2.621, 7.936, 12.436], ["Mo", 7.846, 7.936, 12.437], ["Mo", 4.074, 10.251, 12.554], ["Mo", 9.299, 10.251, 12.554], ["Mo", 5.491, 12.549, 12.744], ["Mo", 10.716, 12.549, 12.744], ["Mo", 5.969, 0.489, 12.973], ["Mo", 0.744, 0.489, 12.973], ["Mo", 2.145, 2.783, 13.18], ["Mo", 7.37, 2.783, 13.18], ["Mo", 8.791, 5.095, 13.471], ["Mo", 3.566, 5.095, 13.471], ["Mo", 4.993, 7.435, 13.671], ["Mo", 10.218, 7.435, 13.671], ["Mo", 1.207, 9.742, 13.828], ["Mo", 6.432, 9.742, 13.829], ["Mo", 2.644, 12.058, 14.004], ["Mo", 7.869, 12.058, 14.004], ["Mo", 3.125, -0.009, 14.23], ["Mo", 8.35, -0.008, 14.23], ["Mo", 4.529, 2.286, 14.463], ["Mo", 9.754, 2.286, 14.463], ["Mo", 0.726, 4.602, 14.712], ["Mo", 5.951, 4.602, 14.712], ["Mo", 2.15, 6.925, 14.919], ["Mo", 7.375, 6.925, 14.919], ["Mo", 8.804, 9.24, 15.085], ["Mo", 3.579, 9.24, 15.085]], "upper_crystal": {"fills_the_heights_above_A": 15.189, "vectors_A": [[-5.225, 0.0, 0.0], [-0.95, -14.4074, 0.0], [1.425, 2.3177, 0.2078]], "atoms_A": [["Mo", 8.804, 9.24, 15.085]]}}, "run_times": ["r²SCAN relaxation of the bulk, in our DFT code (1 atoms): 6 s on 16 vCPUs (AMD EPYC).", "search for the boundary's low forms, on the learned potentials NEP89, PET-MAD-XS and PET-MAD, 3 runs: 2,619 to 2,627 s each on 32 vCPUs (AMD EPYC, Intel Xeon).", "r²SCAN relaxation of a form of the boundary, in our DFT code, 5 runs (284 to 312 atoms): 20 to 27 s each on one H200.", "r²SCAN single points of the grains' perfect crystals, in our DFT code, 2 runs (1 atoms): 8 to 12 s each on one H200.", "r²SCAN single point of the bicrystal, in our DFT code, 2 runs (284 to 286 atoms): 134 to 140 s each on one H200.", "PBEsol relaxation of the bulk, in our DFT code (1 atoms): 7 s on 16 vCPUs (AMD EPYC).", "PBEsol single point of the bicrystal, in our DFT code (286 atoms): 81 s on one H200.", "PBEsol single points of the grains' perfect crystals, in our DFT code (1 atoms): 14 s on one H200.", "RPBE relaxation of the bulk, in our DFT code (1 atoms): 9 s on 16 vCPUs (AMD EPYC).", "RPBE single point of the bicrystal, in our DFT code (286 atoms): 80 s on one H200.", "RPBE single points of the grains' perfect crystals, in our DFT code (1 atoms): 15 s on one H200.", "r²SCAN transmission in our DFT code, 2 runs (430 to 432 atoms): 441 to 457 s each on one H200.", "PBEsol transmission in our DFT code (432 atoms): 379 s on one H200.", "LAK transmission in our DFT code (432 atoms): 619 s on one H200."]}